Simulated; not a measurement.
{"formula": "Rh2Se3", "space_group": "P-31c", "property": "plasma frequency and Fermi velocity", "method": {"name": "r²SCAN", "program": "The DFT code and BoltzTraP2 26.3.1", "known_error": "In our tests on 28 metals, its plasma frequencies missed the measured ones by 13% in the median and were mostly too high, most of all in the magnets Fe and FeSn, at 1.7 and 2.6 times the measured."}, "notes": ["BoltzTraP2 interpolated the bands from 1325 irreducible k-points. The sums over the Fermi surface are at 300 K, without spin–orbit coupling. The plasma frequency is Drude's, unscreened. All electrons are taken to have one mean free path λ, which isn't calculated. Correlations that make electrons heavier are left out."], "caution": "Some of these results are doubtful; see the notes after them.", "values": {"plasma_frequency_eV": 1.4, "rms_fermi_velocity_1e5_m_per_s": 2.27, "resistivity_times_mean_free_path_1e-16_ohm_m2": 63.8, "lowest_plasma_frequency_eV": 1.21, "highest_plasma_frequency_eV": 1.71, "resistivity_times_mean_free_path_along_best_axis_1e-16_ohm_m2": 47.8, "resistivity_times_mean_free_path_along_worst_axis_1e-16_ohm_m2": 76.6}, "structure": {"cell": {"a": 6.37, "c": 11.246}, "sites": [["Rh", "2b", 0, 0, 0], ["Rh", "2c", "1/3", "2/3", 0.25], ["Rh", "4f", "1/3", "2/3", 0.5185], ["Se", "12i", 0.0203, 0.3457, 0.1156]], "relaxed_in": "r²SCAN", "starting_structure": "a calculated one from the Open Quantum Materials Database"}, "ground_state": {"method": "r²SCAN", "program": "dft", "energy_above_hull_meV_per_atom": 47, "magnetic_order": "none"}, "notes_on_the_results": {"notes": ["The plasma frequency is 1.21 eV in the ab plane and 1.71 along c, with a root mean square of 1.40. On their own k-mesh, these sums have 0.29 states per eV and atom at the Fermi level.", "The resistivity times λ is 76.6 × 10⁻¹⁶ Ω m² in the ab plane and 47.8 along c, with a harmonic mean of 63.8.", "In this method it has few carriers, whose number rests on a slight overlap of the bands, so these figures are only rough.", "The remaining notes are on the crystal's structure and ground state.", "The crystal lies 47 meV per atom above another structure of this formula, one from the Materials Project in space group Pbcn."]}, "run_times": {"this_property": ["r²SCAN single point with band energies, 10 runs (20 atoms, 144 k-points): from 26 s (bands at 72 k-points) to 2.0 min (bands at 320 k-points) on 16 vCPUs, summing to 11 min.", "BoltzTraP2, band interpolation and Boltzmann transport, 5 runs (20 atoms): from 3 s (6 bands, 40 irreducible k-points) to 14 s (8 bands, 1,325 irreducible k-points) on 4 vCPUs (AMD EPYC), summing to 27 s.", "Together these used 2.9 vCPU-hours."]}}